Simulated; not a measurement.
{"formula": "Sc2NiIr", "space_group": "P4/mmm", "property": "electric field gradients and quadrupole couplings", "method": {"name": "r²SCAN", "program": "our DFT code", "known_error": "These runs use's own PAW data, which differ from the ground state's."}, "notes": ["The gradients are for atoms at rest. Vzz is the tensor's principal value of largest size. A coupling is the size of eQVzz/h, for the isotope's tabulated quadrupole moment Q (Stone, IAEA, INDC(NDS)-0833, 2021).", "Spin–orbit coupling is left out, which can move the gradients at and beside Ir. In our tests it moved some heavy elements' by next to nothing, and Bi's in Bi₂Se₃ by over half."], "caution": "Some of these results are doubtful; see the notes after them.", "values": {"sites": {"Sc": {"Vzz_1e21_V_per_m2": -0.4, "asymmetry": 0.0, "isotope": "45Sc", "quadrupole_coupling_size_MHz": 2.15, "highest_NQR_line_MHz": 0.461}, "Ni": {"Vzz_1e21_V_per_m2": -0.03}, "Ir": {"Vzz_1e21_V_per_m2": 6.92, "asymmetry": 0.0, "Vzz_axis": "along c", "isotope": "191Ir", "quadrupole_coupling_size_MHz": 137, "highest_NQR_line_MHz": 68.3}}}, "structure": {"cell": {"a": 3.159, "c": 6.463}, "sites": [["Sc", "2g", 0, 0, 0.2456], ["Ni", "1c", 0.5, 0.5, 0], ["Ir", "1d", 0.5, 0.5, 0.5]], "relaxed_in": "r²SCAN", "starting_structure": "a calculated one from the Open Quantum Materials Database"}, "ground_state": {"method": "r²SCAN", "program": "our DFT code", "energy_above_hull_meV_per_atom": 30, "magnetic_order": "none"}, "notes_on_the_results": {"notes": ["By Löwdin's projections in our DFT code, Ir's d orbitals hold 8.13 electrons, and dxy + dx²−y² − (dxz + dyz)/2 − dz² is −0.05, with z along the axis of Vzz. These counts move charge from anions to cations, so they compare only between sites with like neighbours, and to about 0.03 electron. A positive imbalance makes Vzz more positive, but uneven p orbitals, which aren't counted, often outweigh it.", "The gradient at Ir is less sure than the known error says.", "The gradient at Ni is less sure than the known error says. In our repeats of gradients over 0.3 × 10²¹ V/m² that passed our other checks, our DFT code's and VASP's sizes differed by over a quarter at 17 of 48 sites of Ni, against 4% of the sites of most other elements.", "At Sc and Ni, a coarser mesh of k-points may change the gradient by up to a quarter, or by 0.04 × 10²¹ V/m² where it is small.", "At Ni the asymmetry comes out as 0.00, and 61Ni's coupling and highest NQR line as 0.111 and 0.056 MHz. Only Vzz is given as a value, and it shows only that the gradient is near zero, since in a metal so small a one may be mostly the k-mesh's noise.", "The remaining notes are on the crystal's structure and ground state.", "The crystal lies 30 meV per atom above another structure of this formula, one from the Materials Project in space group Fm-3m."]}, "run_times": {"this_property": ["Our DFT code, r²SCAN single point with electric field gradients (4 atoms, 15,000 k-points): 1.9 min on 4 vCPUs (Intel Xeon).", "Our DFT code, r²SCAN single point with electric field gradients on a coarser k-mesh as a check (4 atoms, 5,832 k-points): 26 s on 4 vCPUs (Intel Xeon).", "Our DFT code, r²SCAN single point (4 atoms, 3,150 k-points): 17 s on 4 vCPUs (AMD EPYC).", "Together these used 10 vCPU-minutes."]}}